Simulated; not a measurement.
{"series": "Selective deposition: NiCp₂ [bis(cyclopentadienyl)nickel], after BuSH [butanethiol], on two surfaces. The first is each member in turn, and the second is amorphous SiO₂ with 4.1 OH per nm²", "what_changes": "the first surface", "about": "These values are gathered from the members' own records, and the series may have further members that aren't given here. A pair of members is compared in the methods that have both. The methods disagree on it if two put it in opposite orders, each by more than any stated margin, and it's otherwise too close to tell if one is within that margin. Signs are counted likewise. A percentage is null where the mean size is within the margin. Agreement between methods doesn't show that they're right.", "quantities": [{"quantity": "the inhibitor's binding energy on the first clean surface less that on the second, in eV, which is negative where the first binds it more strongly", "methods_and_checks": ["Plane-wave PAW DFT, on periodic slabs. Learned potentials quenched any glass and proposed the poses and paths, and r²SCAN+rVV10 refined the lowest, so it gives the structures, bond lengths and charges. The other functionals' energies are single points on those structures, with hybrids only where the slab has a gap. A lower pose or path may exist, and only a few sorts of first reaction were searched. This method's transition states missed our check against measurements: r²SCAN+rVV10 put 18 of 19, mostly of small molecules on silicon and metals, lower against the gas than experiments do, and was off by 0.38 eV on average (76% of their mean size, or 3.7 decades in a rate at 250 °C), and rev-vdW-DF2 by 0.30 eV (59%). A second check judged r²SCAN+rVV10's mean errors by pass marks that we fixed beforehand. Its measurements are mostly of small molecules, and its desorptions mostly of weakly bound ones, near 200 K. The 55 free-energy barriers to desorption from metals were 22% off, mostly too high, which passes, but is no better than guessing one value for all (rev-vdW-DF2 was 30% off, mostly too low, and misses). Without Au and Ag r²SCAN+rVV10's error is 32%, which would miss. The 31 on bare oxides and graphite were 18% off, which passes (rev-vdW-DF2 was 29% off, and misses). The 20 prefactors of desorption were 1.5 decades off, mostly too high, which only just passes, but is no better than guessing one value for all. The 16 free-energy barriers to a first reaction on metals were 26% off, mostly too low, which misses (rev-vdW-DF2 was 26% off, mostly too low, and misses). The 14 free-energy barriers to a layer's decomposition on metals were 51% off, mostly too high, which misses, and is no better than guessing one value for all (rev-vdW-DF2 was 50% off, and misses). The worst was four times too high, in a perfect layer that left its fragments no free site, and 3 more layers gave no value. The 10 chances that a precursor reacts at a collision were 4.2 decades off, too high in 8, which misses, and is no better than guessing one value for all (rev-vdW-DF2 was 4.0 decades off, too high in 8, and misses). About half of those references are our estimates from the dose that saturates a face, whereas the calculation is for its best site. The 12 chances that H₂ or CH₄ reacts at a collision with a metal were 1.6 decades off, too high in 12, which passes (rev-vdW-DF2 was 1.0 decades off, too high in 10, and passes). The 43 full layers' densities were 27% off, which misses. On metals the outcome was right for 42 of 43 molecules that react on heating, and 18 of 27 that leave whole, which misses. Another 5 of its slowest cases hadn't ended. No rate was checked for a precursor of Mo, Ru or Hf, on a native oxide, or for any precursor on a layer. These are calculated steps on ideal slabs, and no forecast of whether or where a film grows, even where the methods agree. A rule that we built on such steps called 22 of 50 published cases of selective deposition rightly (44%), where always saying “no selectivity” gets 25."], "members": [{"member": "bare Cu(111)", "r²SCAN+rVV10": -0.2, "rev-vdW-DF2": -0.01, "optB88-vdW": 0.15}, {"member": "bare TiN(100)", "r²SCAN+rVV10": -0.12, "rev-vdW-DF2": -0.03, "optB88-vdW": 0.07}], "agreement": {"margin": 0.05, "all methods": {"on_each_member's_sign": {"agree": 0, "disagree": 2}, "on_each_pair's_order": {"agree": 0, "disagree": 1}}, "rev-vdW-DF2 against r²SCAN+rVV10": {"on_each_member's_sign": {"agree": 0, "disagree": 0, "too_close_to_tell": 2}, "on_each_pair's_order": {"agree": 0, "disagree": 0, "too_close_to_tell": 1}, "mean_difference": 0.14, "mean_absolute_difference_as_percent_of_the_mean_size": 87.5, "mean_absolute_difference_in_changes_between_members_as_percent_of_their_mean_size": 125.0}, "optB88-vdW against r²SCAN+rVV10": {"on_each_member's_sign": {"agree": 0, "disagree": 2}, "on_each_pair's_order": {"agree": 0, "disagree": 1}, "mean_difference": 0.27, "mean_absolute_difference_as_percent_of_the_mean_size": 168.8, "mean_absolute_difference_in_changes_between_members_as_percent_of_their_mean_size": 200.0}}}]}